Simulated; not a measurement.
{"formula": "Ba6As2O", "space_group": "P2_1/c", "property": "band gap", "method": {"name": "HSE06, without phonons or spin–orbit coupling", "program": "dft", "known_error": "In our tests HSE06 left no gap in two magnets that are measured to have one of about 1 eV or more."}, "notes": ["The calculation keeps the crystal's symmetry, so it could miss a gap that needs orbitals or charges to order, or atoms to pair.", "The remaining notes are on the crystal's structure and ground state.", "r²SCAN+rVV10 can give a metal moments that are too large, or that the real one lacks, and can choose the wrong order."], "caution": "The crystal's structure or ground state is in some doubt; see the notes after the results.", "structure": {"cell": {"a": 7.286, "b": 8.65, "c": 12.636, "beta": 124.11}, "sites": [["Ba", "4e", 0.1205, 0.0257, 0.2438], ["Ba", "4e", 0.1991, 0.697, 0.0567], ["Ba", "4e", 0.3729, 0.1524, 0.0556], ["As", "4e", 0.3126, 0.1219, 0.7453], ["O", "2a", 0, 0, 0]], "relaxed_in": "r²SCAN+rVV10", "starting_structure": "a calculated one from the Alexandria database"}, "values": {"band_gap_eV": 0.0}, "ground_state": {"method": "r²SCAN+rVV10", "program": "dft", "energy_above_hull_meV_per_atom": 70, "band_gap_eV": 0.0, "magnetic_order": "ferromagnetic", "kind_of_order_is_decided_in_this_method": false}, "notes_on_the_results": {"notes": ["Neither spin has a gap at the Fermi level in HSE06.", "The remaining notes are on the crystal's structure and ground state.", "The magnetic order is undecided, since the runs disagree on how the lowest states rank."]}, "run_times": {"this_property": ["HSE06 single point with band energies (18 atoms, 24 k-points, bands at 7 k-points, spin-polarised): 1.7 min on 32 vCPUs (Intel Xeon)."]}}